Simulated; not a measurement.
{"formula": "SiO2", "space_group": "P6_222", "property": "electric field gradients and quadrupole couplings", "method": {"name": "r²SCAN", "program": "dft", "known_error": "In our tests on 74 crystals, 83 quadrupole couplings of various elements lay typically 10% from the measured ones, and within 25% four times in five, though small ones can be far off."}, "notes": ["The gradients are for atoms at rest. Vzz is the tensor's principal value of largest size. A coupling is the size of eQVzz/h, for the isotope's tabulated quadrupole moment Q (Stone, IAEA, INDC(NDS)-0833, 2021).", "The remaining notes are on the crystal's structure and ground state.", "A real form can lie above another if it is made at high pressure or temperature. DFT can also misrank two forms, as r²SCAN puts rutile above anatase, and hcp Co above bcc.", "The gap in r²SCAN is typically 20 to 30% too narrow, by our tests."], "caution": "The crystal's structure or ground state is in some doubt; see the notes after the results.", "values": {"sites": {"Si": {"Vzz_1e21_V_per_m2": 0.77, "asymmetry": 0.63}, "O": {"Vzz_1e21_V_per_m2": 9.53, "asymmetry": 0.06, "Vzz_axis": "at 13° to its shortest bond (to Si)", "isotope": "17O", "quadrupole_coupling_size_MHz": 5.9, "highest_NQR_line_MHz": 1.77}}}, "measured": ["Measured on SiO2 (P41212): field gradient asymmetry 0.125 (for O).", "Measured on SiO2 (P41212): quadrupole coupling 5.3 MHz (for O, for ¹⁷O)."], "structure": {"cell": {"a": 5.06, "c": 5.54}, "sites": [["Si", "3c", 0.5, 0, 0], ["O", "6j", 0.2083, 0.4166, 0.5]], "relaxed_in": "r²SCAN", "starting_structure": "a measured one from the Crystallography Open Database"}, "ground_state": {"method": "r²SCAN", "program": "dft", "energy_above_hull_meV_per_atom": 10, "magnetic_order": "none"}, "notes_on_the_results": {"notes": ["By Löwdin's projections, O's p orbital along the axis of Vzz holds 1.59 electrons, and the two across it 1.82 each on average. These counts move charge from anions to cations, so they compare only between sites with like neighbours, and to about 0.03 electron. They can explain a change of tens of percent in a gradient, but no smaller one.", "The remaining notes are on the crystal's structure and ground state.", "The crystal lies 10 meV per atom above another structure of this formula, a measured one (COD 9005017) in space group P3_221."]}, "run_times": {"this_property": ["r²SCAN single point with electric field gradients (9 atoms, 448 k-points): 3 s on 4 vCPUs (AMD EPYC).", "r²SCAN single point (9 atoms, 448 k-points): 3 s on 4 vCPUs (AMD EPYC).", "Together these used 24 vCPU-seconds."]}}